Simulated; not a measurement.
{"formula": "Rb2KU2O7", "space_group": "Cmcm", "property": "band gap", "method": {"name": "HSE06, without phonons or spin–orbit coupling", "program": "dft", "known_error": "We have no test on such magnets, and in our tests on four magnetic dioxides of actinides HSE06 missed the measured gap by 0.3 eV on average."}, "notes": ["The least direct gap is taken within one spin.", "Spin–orbit coupling, which is left out, splits a partly filled f shell, and may change this gap markedly.", "Coordinates of k are in the reciprocal axes of the conventional cell.", "The remaining notes are on the crystal's structure and ground state.", "The ground state's moments on uranium are the spins alone, without the orbital moments that spin–orbit coupling brings. The real moments on uranium, and their order, may be quite different, or they may vanish.", "r²SCAN+U can choose the wrong magnetic order, or give one to a crystal that really has none.", "With a U, an order of the f orbitals can distort a crystal far more than it really does."], "structure": {"cell": {"a": 6.122, "b": 22.655, "c": 6.122}, "sites": [["Rb", "4c", 0, 0.0587, 0.25], ["Rb", "4c", 0, 0.4415, 0.25], ["K", "4c", 0, 0.25, 0.25], ["U", "4c", 0, 0.6548, 0.25], ["U", "4c", 0, 0.8438, 0.25], ["O", "4c", 0, 0.5678, 0.25], ["O", "4c", 0, 0.752, 0.25], ["O", "4c", 0, 0.9299, 0.25], ["O", "16h", 0.2456, 0.1579, 0.5041]], "relaxed_in": "r²SCAN+U (U = 1 eV on uranium)", "starting_structure": "a calculated one from the Alexandria database"}, "values": {"band_gap_eV": 2.82, "gap_type": "between opposite spins", "valence_top_at": "zone-boundary point k = (0.5, 0.5, 0.5)", "conduction_bottom_at": "zone-boundary point k = (0, 1, 0)", "least_direct_gap_eV": 2.84, "least_direct_gap_at": "zone-boundary point k = (0, 1, 0)", "band_gap_with_spin_orbit_eV": null, "sizes_of_the_largest_moments_within_atomic_spheres_μB": {"U": 0.82}}, "ground_state": {"method": "r²SCAN+U", "program": "dft", "energy_above_hull_meV_per_atom": 27, "band_gap_eV": 1.39, "band_gap_with_spin_orbit_eV": 1.13, "magnetic_order": "ferromagnetic"}, "notes_on_the_results": {"notes": ["The valence top is in the majority spin, and the conduction bottom in the other.", "HSE06 with spin–orbit coupling isn't set up here for magnets. The change that the coupling makes in r²SCAN+U would leave a gap of 2.56 eV, but what it does to this partly filled shell there needn't hold in HSE06.", "The remaining notes are on the crystal's structure and ground state.", "The crystal's structure is within 0.1 Å of space group I4/mmm.", "The crystal's relaxation began in space group I4/mmm with 12 atoms in the primitive cell, and didn't keep that symmetry."]}, "run_times": {"this_property": ["HSE06 single point with band energies, 2 runs (24 atoms, 20 k-points, bands at 5 k-points, spin-polarised): 5.8 to 9.8 min each on 16 vCPUs (Intel Xeon).", "PBEsol+U single point, 2 runs (24 atoms, 9 k-points, spin-polarised): 27 to 39 s each on 4 vCPUs (Intel Xeon).", "PBEsol+U search for the lowest filling of the orbitals (24 atoms, 9 k-points, spin-polarised, light settings): 6.5 min on 4 vCPUs (Intel Xeon).", "Together these used 4.7 vCPU-hours."]}}